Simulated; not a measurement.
{"material": "amorphous Al₅₄Zr₂₄Sc₂₂ oxynitride with 23% N", "family": "amorphous high-κ oxides", "design": {"base": "Al", "second": "Sc", "second_percent": 22, "third": "Zr", "third_percent": 24, "fourth": null, "fourth_percent": 0, "nitrogen": 23}, "nominal_atomic_percent": {"Al": 22.01, "N": 13.62, "O": 45.61, "Sc": 8.97, "Zr": 9.78}, "method": "One cell of this glass, which learned potentials quenched from the melt and DFT then relaxed. One cell's values scatter about the glass's. Springs kept the hot anions from pairing. So fast a quench leaves more disorder than a real glass has, and the composition may really crystallise or unmix. VASP then calculated the cells in r²SCAN+rVV10 at one k-point, without spin. A cell counts as relaxed if no force is over 0.15 eV/Å. A learned potential proposes how the ions follow a strain or a field, and directions in which it slides are pinned. That can leave one cell's modulus a fifth too high. The moduli are Voigt's averages, an upper bound. Neighbours are counted within 1.32 times the cation's usual distance to its three nearest anions, and their means are over the cations. The mean bond length averages each kind of bond's median. The formation energy is from the elements' crystals and molecules, whose runs had their own cutoff and k-meshes, with no correction. The electrons' responses are plain r²SCAN's. The spectrum is of independent electrons on a finer mesh, with the empty bands raised by HSE06's shift. Tauc's line is fitted where α is 30,000 to 200,000 per cm, and no gap is given where it ends well below the cells' lowest transitions. The index is at 633 nm, from ε∞ in a finite field, with that spectrum's dispersion.", "check_against_measurements": {"summary": "Against measurements on dense films and bulk glasses of oxides and oxynitrides, this method's mean error, and its root-mean-square error in a change, were: density 1% low and 5% (45 cases); Young's modulus 18% low and 21% (29 cases); index 1% high and 3% (34 cases); dielectric constant κ 3% low and 37% (76 cases); Tauc gap 13% low and 23% (31 cases, and 1 with no value). Over amorphous materials of all sorts, they were 1% high and 2% for 50 bond lengths, and 1% high and 13% for 53 coordination numbers. No formation energy or thermal conductivity was compared.", "properties": {"density": {"bar": "met", "least_change_taken_as_resolved": "12%"}, "Young's modulus": {"bar": "missed, with an error in a change of 21% (23% among films), against a bar of 11% and 64% for predicting no change", "least_change_taken_as_resolved": "26%"}, "refractive index": {"bar": "missed, with an error in a change of 4.1% among films, against a bar of 3.5% and 19% for predicting no change", "least_change_taken_as_resolved": "7%"}, "dielectric constant κ": {"bar": "missed, with an error in a change of 37% (45% among films), against a bar of 15% and 90% for predicting no change", "least_change_taken_as_resolved": "57%"}, "Tauc gap": {"bar": "missed, with an error in a change of 23%, against a bar of 9% and 39% for predicting no change", "least_change_taken_as_resolved": "26%"}, "mean bond length": {"bar": "missed, with an error in a change of 2.7% among films, against a bar of 2% and 22% for predicting no change", "least_change_taken_as_resolved": "4%"}, "mean coordination number": {"bar": "missed, with an error in a change of 13% (15% among films), against a bar of 10% and 69% for predicting no change", "least_change_taken_as_resolved": "17%"}}}, "atoms_in_the_cell": {"Al": 21, "N": 14, "O": 44, "Sc": 9, "Zr": 10}, "density_g_per_cm3": 4.037, "youngs_modulus_gpa": 165.294, "mean_coordination": 5.2, "mean_bond_length_angstrom": 2.006, "formation_energy_ev_per_atom": -2.965, "bulk_modulus_gpa": 134.313, "shear_modulus_gpa": 63.825, "failures": [], "structure_from_the_learned_potential": {"cubic_cell_side_angstrom": 10.508, "positions_angstrom": {"Al": [[9.241, 4.648, 4.87], [6.733, 5.884, 6.232], [5.199, 2.033, 8.452], [2.755, 3.82, 8.104], [4.56, 0.626, 0.455], [4.361, 5.422, 2.571], [5.486, 7.899, 4.039], [8.571, 7.751, 0.991], [8.568, 7.498, 4.035], [4.705, 4.167, 0.058], [1.67, 0.88, 4.462], [8.083, 3.214, 7.304], [1.774, 5.843, 1.09], [0.304, 7.393, 6.117], [2.303, 3.086, 1.806], [6.097, 6.567, 8.996], [0.475, 2.76, 6.627], [9.824, 9.976, 10.016], [5.595, 8.206, 0.991], [3.074, 8.191, 1.927], [3.57, 3.233, 4.698]], "N": [[4.713, 7.243, 2.422], [3.31, 4.631, 1.191], [6.104, 9.537, 7.101], [8.856, 9.273, 4.15], [5.602, 9.75, 4.078], [4.987, 2.166, 4.383], [7.866, 4.447, 6.0], [1.32, 2.778, 8.26], [2.264, 9.769, 2.747], [2.79, 8.803, 7.695], [8.515, 4.032, 3.276], [5.885, 8.242, 9.657], [7.578, 1.183, 4.915], [3.431, 1.637, 1.436]], "O": [[3.299, 4.921, 4.018], [9.203, 9.472, 7.113], [5.748, 0.824, 9.65], [4.326, 9.473, 1.185], [0.648, 5.819, 10.185], [5.756, 5.545, 10.338], [3.156, 3.714, 6.347], [4.182, 3.342, 9.065], [4.187, 1.03, 7.422], [0.691, 0.303, 9.361], [8.532, 1.125, 2.029], [5.381, 6.166, 7.433], [9.759, 6.446, 4.946], [0.122, 6.998, 7.808], [8.83, 3.183, 0.604], [6.557, 2.398, 7.481], [8.315, 6.129, 0.335], [3.197, 0.151, 5.057], [1.72, 6.997, 2.617], [2.312, 2.384, 3.714], [10.473, 9.739, 1.135], [7.693, 6.688, 7.986], [2.841, 5.584, 8.14], [8.709, 0.781, 9.661], [1.027, 1.127, 6.112], [2.561, 7.449, 0.317], [9.464, 7.401, 2.468], [6.176, 3.183, 0.378], [1.861, 6.605, 5.68], [3.254, 0.221, 9.701], [9.035, 4.038, 8.619], [5.45, 4.884, 5.328], [5.896, 4.548, 2.686], [6.991, 7.049, 4.741], [0.748, 8.883, 5.236], [7.193, 8.592, 1.707], [9.046, 8.405, 9.879], [9.366, 2.079, 6.927], [4.274, 7.494, 5.229], [0.861, 2.196, 0.915], [0.979, 4.4, 2.282], [0.319, 3.986, 5.327], [5.979, 0.763, 1.741], [0.068, 0.73, 3.746]], "Sc": [[10.279, 2.392, 9.603], [7.678, 8.797, 8.15], [1.843, 0.355, 0.756], [1.329, 5.499, 3.96], [2.131, 0.619, 7.98], [1.968, 7.202, 8.892], [2.783, 8.765, 5.638], [9.813, 2.686, 2.355], [7.431, 4.589, 1.323]], "Zr": [[6.662, 3.476, 4.343], [4.647, 9.476, 8.488], [7.38, 1.594, 0.45], [9.394, 0.251, 5.644], [7.397, 10.402, 3.219], [0.265, 9.126, 3.035], [3.762, 5.78, 6.201], [5.738, 0.592, 5.808], [9.441, 5.926, 9.123], [4.14, 0.552, 3.129]]}}, "structure_relaxed_by_dft": {"cubic_cell_side_angstrom": 10.461, "positions_angstrom": {"Al": [[9.195, 4.663, 4.877], [6.681, 5.858, 6.23], [5.178, 2.037, 8.382], [2.728, 3.801, 8.095], [4.566, 0.646, 0.434], [4.308, 5.418, 2.597], [5.456, 7.88, 4.027], [8.513, 7.689, 0.94], [8.498, 7.423, 3.961], [4.659, 4.142, 0.092], [1.682, 0.786, 4.392], [8.073, 3.139, 7.238], [1.72, 5.824, 1.15], [0.088, 7.632, 6.192], [2.284, 3.096, 1.85], [6.073, 6.531, 8.974], [0.496, 2.716, 6.575], [9.79, 9.941, 10.003], [5.558, 8.151, 0.989], [3.057, 8.206, 1.933], [3.535, 3.226, 4.704]], "N": [[4.657, 7.234, 2.431], [3.27, 4.632, 1.224], [6.173, 9.508, 7.076], [8.844, 9.197, 4.026], [5.596, 9.716, 4.036], [4.973, 2.171, 4.375], [7.831, 4.436, 6.001], [1.297, 2.755, 8.236], [2.246, 9.812, 2.74], [2.786, 8.783, 7.687], [8.47, 4.038, 3.281], [5.895, 8.221, 9.613], [7.584, 1.145, 4.854], [3.445, 1.682, 1.401]], "O": [[3.244, 4.931, 4.046], [9.308, 8.994, 6.802], [5.742, 0.832, 9.573], [4.318, 9.454, 1.191], [0.623, 5.748, 10.189], [5.659, 5.556, 10.322], [3.097, 3.698, 6.342], [4.165, 3.321, 9.036], [4.182, 1.008, 7.373], [0.701, 0.296, 9.322], [8.533, 1.094, 1.949], [5.33, 6.198, 7.413], [9.7, 6.471, 4.943], [0.14, 6.901, 7.815], [8.802, 3.192, 0.618], [6.533, 2.356, 7.394], [8.226, 6.094, 0.264], [3.236, 0.126, 5.035], [1.66, 7.061, 2.667], [2.323, 2.341, 3.689], [10.454, 9.69, 1.133], [7.658, 6.61, 7.945], [2.819, 5.56, 8.141], [8.673, 0.756, 9.545], [1.068, 1.089, 6.068], [2.499, 7.441, 0.361], [9.405, 7.276, 2.402], [6.148, 3.19, 0.397], [1.791, 6.712, 5.712], [3.264, 0.224, 9.659], [9.007, 3.916, 8.57], [5.391, 4.848, 5.358], [5.851, 4.566, 2.7], [6.94, 7.005, 4.714], [0.778, 8.978, 5.133], [7.155, 8.515, 1.702], [9.018, 8.382, 9.813], [9.338, 1.992, 6.823], [4.263, 7.472, 5.227], [0.864, 2.209, 0.953], [0.969, 4.431, 2.345], [0.315, 3.984, 5.316], [5.971, 0.782, 1.703], [0.033, 0.786, 3.734]], "Sc": [[10.248, 2.377, 9.584], [7.722, 8.699, 8.064], [1.847, 0.383, 0.755], [1.272, 5.557, 4.053], [2.154, 0.581, 7.931], [1.931, 7.17, 8.88], [2.761, 8.708, 5.627], [9.776, 2.659, 2.397], [7.409, 4.58, 1.35]], "Zr": [[6.616, 3.492, 4.343], [4.676, 9.438, 8.448], [7.364, 1.608, 0.403], [9.422, 0.206, 5.531], [7.384, 10.351, 3.155], [0.284, 8.977, 2.988], [3.699, 5.781, 6.209], [5.728, 0.577, 5.761], [9.414, 5.819, 9.069], [4.133, 0.584, 3.097]]}}, "run_times": ["melt and quench on the learned potential PET-MAD-S 1.6 (with VASP's single points, to correct its pressure), 6 runs (98 to 103 atoms): 2,835 to 4,000 s each on 4 vCPUs (Intel Xeon).", "r²SCAN+rVV10 relaxation in VASP, 6 runs (98 to 103 atoms): 400 to 2,243 s each on 16 vCPUs (AMD EPYC, Intel Xeon).", "r²SCAN response to a field in VASP, 4 runs (103 atoms): 1,353 to 2,244 s each on 16 vCPUs (AMD EPYC).", "r²SCAN+rVV10 force constants in VASP, 4 runs (103 atoms): 620 to 934 s each on 16 vCPUs (AMD EPYC, Intel Xeon).", "r²SCAN+rVV10 elastic constants in VASP, 6 runs (98 to 103 atoms): 667 to 1,349 s each on 16 vCPUs (AMD EPYC, Intel Xeon).", "HSE06 levels in VASP, 4 runs (103 atoms): 118 to 332 s each on 16 vCPUs (AMD EPYC, Intel Xeon).", "r²SCAN optical spectrum in VASP, 4 runs (103 atoms): 766 to 1,036 s each on 16 vCPUs (AMD EPYC)."]}